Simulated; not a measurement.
{"material": "amorphous Tb₀.₇B₀.₃O₁.₅ on GaN", "family": "amorphous insulators on GaN and silicon carbide", "design": {"channel": "GaN", "host": "Tb", "guest": "B", "share": 0.3, "nitrogen": 0}, "what": "one periodic stack of amorphous Tb₀.₇B₀.₃O₁.₅ and GaN(0001), with two interfaces", "formula": "Ga120Tb31B13H18N120O75", "method": "Quenched from the melt with the learned potential PET-MAD, and partly relaxed in r²SCAN (our DFT code) with the channel's inner planes held. The barriers use this stack's line-up, HSE06 edges for the channel, and dielectric-dependent PBE0 edges for the vibrating glass. The channel is two mirrored halves, whose backs are capped with hydrogen and face each other across a gap.", "check_against_measurements": {"summary": "Barriers for holes were compared with 18 photoemission values from three groups, mostly of simple oxides on GaN. A change of insulator within one group's values was 0.63 eV off, against 1.03 eV for predicting no change, but among the metal oxides alone it was hardly better than predicting no change. Barriers for electrons failed the same check (1.6 eV off, no better than no change), and oxynitrides, the interface's own dipole and the other properties are unchecked.", "properties": {"barrier for holes": {"bar": "missed, with an error in a change of 0.63 eV, where 0.5 was allowed and predicting no change gives 1.03", "least_change_taken_as_resolved": "0.65 eV"}}, "failed": {"barrier for electrons": "an error in a change of 1.63 eV, against a bar of 0.50 and 1.60 for predicting no change"}}, "known_limit": "Against 12 measured cases on GaN and SiC, ten of this method's conduction edges were within about 0.8 eV, as often high as low. MgO's was about 3 eV too low, and that of an oxide of Al and Ti 1.5 eV too high. So a change in the barrier for electrons between insulators was no better than predicting none. Where our DFT code holds a lanthanide's 4f shell in the core, it uses pslibrary's PAW files with an added f projector. That projector was set by agreement with VASP, so a repeat in VASP isn't wholly independent.", "caveats": ["The learned potential treated Tb as Y. DFT has Tb with its 4f shell in the core, so the edges leave out any 4f levels.", "By our own rule, a cell is partly crystallised if its cations' strongest Bragg peak is over half a perfect crystal's. Glassy ones have 0.15 to 0.4 of it, and some lie between.", "The hybrid's gaps of these glasses can miss those of real films by about 2 eV either way. Silica's is 9.9 eV against a measured 8.9 (Afanas'ev and Stesmans, 2000), and MgO's barriers on GaN are 2.3 eV for holes and 0.1 for electrons, against a measured 1.2 and 2.8 (Supardan and colleagues, 2019)."], "quench_ps": 13.8, "partly_crystallised": false, "strongest_bragg_peak_of_the_cations": 0.201, "barriers_ev": {"electrons": 2.43, "holes": 0.753}, "r2scan_gap_at_one_k_point_ev": 2.43, "largest_force_left_ev_angstrom": 0.073, "structure_from_learned_potential": {"lattice_angstrom": [[9.567, 5.524, 0.0], [-9.567, 5.524, 0.0], [0.0, 0.0, 45.6]], "sites_fractional": [["Ga", 0.9994, 0.4995, 0.6155], ["Ga", 0.1676, 0.8365, 0.6131], ["Ga", 0.9977, 0.9967, 0.6155], ["Ga", 0.1677, 0.3379, 0.6164], ["Ga", 0.3339, 0.668, 0.6182], ["Ga", 0.3322, 0.1692, 0.6068], ["Ga", 0.4954, 0.5027, 0.6162], ["Ga", 0.6722, 0.8319, 0.6166], ["Ga", 0.4996, 0.0009, 0.6127], ["Ga", 0.6637, 0.3328, 0.6142], ["Ga", 0.8303, 0.6628, 0.6175], ["Ga", 0.8382, 0.1635, 0.6154], ["N", 0.1678, 0.6679, 0.602], ["N", 0.3337, 0.0029, 0.5992], ["N", 0.1643, 0.1679, 0.6011], ["N", 0.3313, 0.5032, 0.6013], ["N", 0.5017, 0.8327, 0.6022], ["N", 0.4987, 0.3364, 0.6004], ["N", 0.6657, 0.6636, 0.6015], ["N", 0.8339, 0.9978, 0.6005], ["N", 0.6689, 0.1664, 0.6015], ["N", 0.8326, 0.4993, 0.6013], ["N", 0.9978, 0.8296, 0.6015], ["N", 0.0011, 0.3343, 0.6011], ["Ga", 0.1673, 0.6658, 0.5588], ["Ga", 0.3333, 0.999, 0.5564], ["Ga", 0.1639, 0.167, 0.5577], ["Ga", 0.3331, 0.5008, 0.5588], ["Ga", 0.5003, 0.8316, 0.559], ["Ga", 0.5019, 0.3361, 0.5573], ["Ga", 0.667, 0.6666, 0.559], ["Ga", 0.8327, 0.9994, 0.5583], ["Ga", 0.668, 0.167, 0.5584], ["Ga", 0.8341, 0.5011, 0.5587], ["Ga", 0.9986, 0.8322, 0.5586], ["Ga", 0.0002, 0.3336, 0.5586], ["N", 0.0, 0.5, 0.5443], ["N", 0.1667, 0.8333, 0.5443], ["N", 0.0, 0.0, 0.5443], ["N", 0.1667, 0.3333, 0.5443], ["N", 0.3333, 0.6667, 0.5443], ["N", 0.3333, 0.1667, 0.5443], ["N", 0.5, 0.5, 0.5443], ["N", 0.6667, 0.8333, 0.5443], ["N", 0.5, 0.0, 0.5443], ["N", 0.6667, 0.3333, 0.5443], ["N", 0.8333, 0.6667, 0.5443], ["N", 0.8333, 0.1667, 0.5443], ["Ga", 0.0, 0.5, 0.5014], ["Ga", 0.1667, 0.8333, 0.5014], ["Ga", 0.0, 0.0, 0.5014], ["Ga", 0.1667, 0.3333, 0.5014], ["Ga", 0.3333, 0.6667, 0.5014], ["Ga", 0.3333, 0.1667, 0.5014], ["Ga", 0.5, 0.5, 0.5014], ["Ga", 0.6667, 0.8333, 0.5014], ["Ga", 0.5, 0.0, 0.5014], ["Ga", 0.6667, 0.3333, 0.5014], ["Ga", 0.8333, 0.6667, 0.5014], ["Ga", 0.8333, 0.1667, 0.5014], ["N", 0.1667, 0.6667, 0.4873], ["N", 0.3333, 1.0, 0.4873], ["N", 0.1667, 0.1667, 0.4873], ["N", 0.3333, 0.5, 0.4873], ["N", 0.5, 0.8333, 0.4873], ["N", 0.5, 0.3333, 0.4873], ["N", 0.6667, 0.6667, 0.4873], ["N", 0.8333, 1.0, 0.4873], ["N", 0.6667, 0.1667, 0.4873], ["N", 0.8333, 0.5, 0.4873], ["N", 0.0, 0.8333, 0.4873], ["N", 1.0, 0.3333, 0.4873], ["Ga", 0.1667, 0.6667, 0.4444], ["Ga", 0.3333, 1.0, 0.4444], ["Ga", 0.1667, 0.1667, 0.4444], ["Ga", 0.3333, 0.5, 0.4444], ["Ga", 0.5, 0.8333, 0.4444], ["Ga", 0.5, 0.3333, 0.4444], ["Ga", 0.6667, 0.6667, 0.4444], ["Ga", 0.8333, 1.0, 0.4444], ["Ga", 0.6667, 0.1667, 0.4444], ["Ga", 0.8333, 0.5, 0.4444], ["Ga", 0.0, 0.8333, 0.4444], ["Ga", 1.0, 0.3333, 0.4444], ["N", 0.0, 0.5, 0.4304], ["N", 0.1667, 0.8333, 0.4304], ["N", 0.0, 0.0, 0.4304], ["N", 0.1667, 0.3333, 0.4304], ["N", 0.3333, 0.6667, 0.4304], ["N", 0.3333, 0.1667, 0.4304], ["N", 0.5, 0.5, 0.4304], ["N", 0.6667, 0.8333, 0.4304], ["N", 0.5, 0.0, 0.4304], ["N", 0.6667, 0.3333, 0.4304], ["N", 0.8333, 0.6667, 0.4304], ["N", 0.8333, 0.1667, 0.4304], ["Ga", 0.0, 0.5, 0.3875], ["Ga", 0.1667, 0.8333, 0.3875], ["Ga", 0.0, 0.0, 0.3875], ["Ga", 0.1667, 0.3333, 0.3875], ["Ga", 0.3333, 0.6667, 0.3875], ["Ga", 0.3333, 0.1667, 0.3875], ["Ga", 0.5, 0.5, 0.3875], ["Ga", 0.6667, 0.8333, 0.3875], ["Ga", 0.5, 0.0, 0.3875], ["Ga", 0.6667, 0.3333, 0.3875], ["Ga", 0.8333, 0.6667, 0.3875], ["Ga", 0.8333, 0.1667, 0.3875], ["N", 0.1667, 0.6667, 0.3734], ["N", 0.3333, 1.0, 0.3734], ["N", 0.1667, 0.1667, 0.3734], ["N", 0.3333, 0.5, 0.3734], ["N", 0.5, 0.8333, 0.3734], ["N", 0.5, 0.3333, 0.3734], ["N", 0.6667, 0.6667, 0.3734], ["N", 0.8333, 1.0, 0.3734], ["N", 0.6667, 0.1667, 0.3734], ["N", 0.8333, 0.5, 0.3734], ["N", 0.0, 0.8333, 0.3734], ["N", 1.0, 0.3333, 0.3734], ["H", 0.3333, 1.0, 0.3511], ["H", 0.1667, 0.1667, 0.3511], ["H", 0.3333, 0.5, 0.3511], ["H", 0.5, 0.8333, 0.3511], ["H", 0.6667, 0.6667, 0.3511], ["H", 0.6667, 0.1667, 0.3511], ["H", 0.8333, 0.5, 0.3511], ["H", 0.0, 0.8333, 0.3511], ["H", 1.0, 0.3333, 0.3511], ["Ga", 0.0053, 0.5126, 0.9979], ["Ga", 0.1728, 0.8437, 0.9991], ["Ga", 0.9988, 0.0001, 0.0051], ["Ga", 0.1663, 0.3342, 0.0017], ["Ga", 0.3306, 0.6601, 0.9991], ["Ga", 0.3364, 0.1674, 0.0038], ["Ga", 0.4943, 0.4985, 0.0006], ["Ga", 0.6607, 0.8324, 0.0013], ["Ga", 0.5079, 0.0027, 0.0009], ["Ga", 0.6688, 0.3375, 0.9978], ["Ga", 0.8368, 0.6797, 0.0011], ["Ga", 0.8402, 0.1711, 0.9989], ["N", 0.1723, 0.6757, 0.013], ["N", 0.3415, 0.0023, 0.0151], ["N", 0.1675, 0.168, 0.0155], ["N", 0.332, 0.4993, 0.0158], ["N", 0.4936, 0.8292, 0.0145], ["N", 0.504, 0.3372, 0.014], ["N", 0.6633, 0.6662, 0.0136], ["N", 0.8281, 0.9998, 0.015], ["N", 0.6734, 0.1744, 0.0133], ["N", 0.8338, 0.5071, 0.0122], ["N", 0.0049, 0.8354, 0.0158], ["N", 0.0024, 0.3426, 0.0135], ["Ga", 0.1678, 0.6679, 0.0562], ["Ga", 0.3342, 0.999, 0.0574], ["Ga", 0.1672, 0.1676, 0.0581], ["Ga", 0.3334, 0.5005, 0.0577], ["Ga", 0.4983, 0.8322, 0.0571], ["Ga", 0.5018, 0.3346, 0.057], ["Ga", 0.6661, 0.6665, 0.057], ["Ga", 0.8315, 0.0003, 0.0575], ["Ga", 0.668, 0.1683, 0.0564], ["Ga", 0.8336, 0.5004, 0.056], ["Ga", 0.0011, 0.8326, 0.058], ["Ga", 0.0, 0.335, 0.0565], ["N", 0.0, 0.5, 0.071], ["N", 0.1667, 0.8333, 0.071], ["N", 0.0, 0.0, 0.071], ["N", 0.1667, 0.3333, 0.071], ["N", 0.3333, 0.6667, 0.071], ["N", 0.3333, 0.1667, 0.071], ["N", 0.5, 0.5, 0.071], ["N", 0.6667, 0.8333, 0.071], ["N", 0.5, 0.0, 0.071], ["N", 0.6667, 0.3333, 0.071], ["N", 0.8333, 0.6667, 0.071], ["N", 0.8333, 0.1667, 0.071], ["Ga", 0.0, 0.5, 0.1139], ["Ga", 0.1667, 0.8333, 0.1139], ["Ga", 0.0, 0.0, 0.1139], ["Ga", 0.1667, 0.3333, 0.1139], ["Ga", 0.3333, 0.6667, 0.1139], ["Ga", 0.3333, 0.1667, 0.1139], ["Ga", 0.5, 0.5, 0.1139], ["Ga", 0.6667, 0.8333, 0.1139], ["Ga", 0.5, 0.0, 0.1139], ["Ga", 0.6667, 0.3333, 0.1139], ["Ga", 0.8333, 0.6667, 0.1139], ["Ga", 0.8333, 0.1667, 0.1139], ["N", 0.1667, 0.6667, 0.1279], ["N", 0.3333, 1.0, 0.1279], ["N", 0.1667, 0.1667, 0.1279], ["N", 0.3333, 0.5, 0.1279], ["N", 0.5, 0.8333, 0.1279], ["N", 0.5, 0.3333, 0.1279], ["N", 0.6667, 0.6667, 0.1279], ["N", 0.8333, 1.0, 0.1279], ["N", 0.6667, 0.1667, 0.1279], ["N", 0.8333, 0.5, 0.1279], ["N", 0.0, 0.8333, 0.1279], ["N", 1.0, 0.3333, 0.1279], ["Ga", 0.1667, 0.6667, 0.1709], ["Ga", 0.3333, 1.0, 0.1709], ["Ga", 0.1667, 0.1667, 0.1709], ["Ga", 0.3333, 0.5, 0.1709], ["Ga", 0.5, 0.8333, 0.1709], ["Ga", 0.5, 0.3333, 0.1709], ["Ga", 0.6667, 0.6667, 0.1709], ["Ga", 0.8333, 1.0, 0.1709], ["Ga", 0.6667, 0.1667, 0.1709], ["Ga", 0.8333, 0.5, 0.1709], ["Ga", 0.0, 0.8333, 0.1709], ["Ga", 1.0, 0.3333, 0.1709], ["N", 0.0, 0.5, 0.1849], ["N", 0.1667, 0.8333, 0.1849], ["N", 0.0, 0.0, 0.1849], ["N", 0.1667, 0.3333, 0.1849], ["N", 0.3333, 0.6667, 0.1849], ["N", 0.3333, 0.1667, 0.1849], ["N", 0.5, 0.5, 0.1849], ["N", 0.6667, 0.8333, 0.1849], ["N", 0.5, 0.0, 0.1849], ["N", 0.6667, 0.3333, 0.1849], ["N", 0.8333, 0.6667, 0.1849], ["N", 0.8333, 0.1667, 0.1849], ["Ga", 0.0, 0.5, 0.2278], ["Ga", 0.1667, 0.8333, 0.2278], ["Ga", 0.0, 0.0, 0.2278], ["Ga", 0.1667, 0.3333, 0.2278], ["Ga", 0.3333, 0.6667, 0.2278], ["Ga", 0.3333, 0.1667, 0.2278], ["Ga", 0.5, 0.5, 0.2278], ["Ga", 0.6667, 0.8333, 0.2278], ["Ga", 0.5, 0.0, 0.2278], ["Ga", 0.6667, 0.3333, 0.2278], ["Ga", 0.8333, 0.6667, 0.2278], ["Ga", 0.8333, 0.1667, 0.2278], ["N", 0.1667, 0.6667, 0.2419], ["N", 0.3333, 1.0, 0.2419], ["N", 0.1667, 0.1667, 0.2419], ["N", 0.3333, 0.5, 0.2419], ["N", 0.5, 0.8333, 0.2419], ["N", 0.5, 0.3333, 0.2419], ["N", 0.6667, 0.6667, 0.2419], ["N", 0.8333, 1.0, 0.2419], ["N", 0.6667, 0.1667, 0.2419], ["N", 0.8333, 0.5, 0.2419], ["N", 0.0, 0.8333, 0.2419], ["N", 1.0, 0.3333, 0.2419], ["H", 0.3333, 1.0, 0.2642], ["H", 0.1667, 0.1667, 0.2642], ["H", 0.3333, 0.5, 0.2642], ["H", 0.5, 0.8333, 0.2642], ["H", 0.6667, 0.6667, 0.2642], ["H", 0.6667, 0.1667, 0.2642], ["H", 0.8333, 0.5, 0.2642], ["H", 0.0, 0.8333, 0.2642], ["H", 1.0, 0.3333, 0.2642], ["O", 0.4741, 0.4904, 0.6558], ["O", 0.2062, 0.8645, 0.6534], ["Tb", 0.0708, 0.6019, 0.8138], ["Tb", 0.8337, 0.5854, 0.7453], ["O", 0.2588, 0.7828, 0.8304], ["Tb", 0.1548, 0.5739, 0.9227], ["O", 0.981, 0.9874, 0.9655], ["O", 0.6306, 0.5119, 0.9104], ["B", 0.2376, 0.0343, 0.9493], ["O", 0.492, 0.7018, 0.714], ["O", 0.5092, 0.1581, 0.9067], ["O", 0.9122, 0.4312, 0.9101], ["B", 0.3481, 0.8245, 0.8945], ["O", 0.3097, 0.4588, 0.9189], ["B", 0.3361, 0.9194, 0.6664], ["O", 0.6731, 0.1416, 0.8775], ["B", 0.0757, 0.0727, 0.8497], ["O", 0.3741, 0.7157, 0.8933], ["Tb", 0.8999, 0.3471, 0.8648], ["O", 0.7048, 0.6702, 0.7189], ["Tb", 0.0356, 0.1657, 0.6834], ["O", 0.7543, 0.4123, 0.7118], ["O", 0.909, 0.1897, 0.8994], ["O", 0.6475, 0.3281, 0.6541], ["O", 0.8194, 0.6531, 0.6578], ["O", 0.199, 0.0676, 0.923], ["O", 0.0293, 0.7783, 0.8026], ["Tb", 0.8319, 0.1028, 0.8054], ["O", 0.6866, 0.9285, 0.8349], ["O", 0.5622, 0.0073, 0.9619], ["O", 0.3103, 0.5981, 0.9591], ["O", 0.333, 0.8846, 0.6954], ["Tb", 0.1238, 0.6707, 0.6852], ["O", 0.5808, 0.4602, 0.8339], ["Tb", 0.0243, 0.0818, 0.7525], ["B", 0.5458, 0.0003, 0.7899], ["Tb", 0.7438, 0.2031, 0.9276], ["O", 0.0271, 0.251, 0.7797], ["O", 0.4493, 0.4764, 0.9602], ["O", 0.8259, 0.001, 0.7102], ["B", 0.7841, 0.0964, 0.7119], ["O", 0.1811, 0.9036, 0.9605], ["Tb", 0.1036, 0.8986, 0.8883], ["O", 0.5329, 0.6304, 0.7596], ["O", 0.6595, 0.0887, 0.7726], ["O", 0.4638, 0.9875, 0.653], ["Tb", 0.6249, 0.2157, 0.7385], ["Tb", 0.7147, 0.3853, 0.8078], ["O", 0.3424, 0.153, 0.9636], ["B", 0.3104, 0.4606, 0.9503], ["Tb", 0.6705, 0.7632, 0.7959], ["Tb", 0.3589, 0.7125, 0.7554], ["O", 0.1755, 0.3389, 0.6564], ["O", 0.4397, 0.9463, 0.8785], ["B", 0.8941, 0.738, 0.8084], ["B", 0.6059, 0.925, 0.948], ["O", 0.8411, 0.9442, 0.7771], ["O", 0.9147, 0.476, 0.7732], ["Tb", 0.4764, 0.3134, 0.9291], ["Tb", 0.2313, 0.9656, 0.7289], ["O", 0.1872, 0.3365, 0.9613], ["B", 0.5579, 0.6255, 0.7288], ["Tb", 0.7445, 0.6168, 0.8658], ["O", 0.8744, 0.1781, 0.9596], ["Tb", 0.318, 0.494, 0.689], ["Tb", 0.0317, 0.15, 0.9296], ["Tb", 0.3945, 0.3187, 0.7541], ["O", 0.4825, 0.0543, 0.8064], ["O", 0.4232, 0.1707, 0.726], ["O", 0.1935, 0.5763, 0.718], ["Tb", 0.1838, 0.3711, 0.8141], ["O", 0.0055, 0.9948, 0.6548], ["O", 0.8057, 0.2648, 0.8232], ["O", 0.6105, 0.3709, 0.7656], ["O", 0.8454, 0.7817, 0.8313], ["Tb", 0.5455, 0.8624, 0.6813], ["O", 0.9923, 0.4967, 0.6563], ["B", 0.4774, 0.4752, 0.8209], ["O", 0.2749, 0.8527, 0.7621], ["O", 0.8407, 0.7348, 0.9606], ["O", 0.0042, 0.7294, 0.7142], ["O", 0.2281, 0.8007, 0.9073], ["O", 0.3348, 0.6768, 0.659], ["O", 0.6879, 0.8325, 0.6564], ["O", 0.5089, 0.8567, 0.7908], ["O", 0.6383, 0.9506, 0.9193], ["O", 0.2041, 0.5418, 0.783], ["O", 0.4754, 0.4754, 0.7173], ["O", 0.6536, 0.0737, 0.7047], ["Tb", 0.8407, 0.5605, 0.9325], ["O", 0.859, 0.1683, 0.6553], ["Tb", 0.0489, 0.4067, 0.7481], ["Tb", 0.6325, 0.4866, 0.6821], ["O", 0.8827, 0.2369, 0.7177], ["O", 0.1695, 0.3016, 0.7231], ["O", 0.17, 0.0277, 0.8443], ["O", 0.4644, 0.5941, 0.8252], ["O", 0.0674, 0.0067, 0.7117], ["Tb", 0.7762, 0.9661, 0.8803], ["B", 0.5396, 0.0855, 0.8867], ["B", 0.8934, 0.8701, 0.949], ["O", 0.0438, 0.153, 0.8321], ["O", 0.2139, 0.0884, 0.7685], ["O", 0.7901, 0.6449, 0.7892], ["O", 0.0224, 0.5702, 0.9595], ["O", 0.0089, 0.0307, 0.8767], ["O", 0.6186, 0.8178, 0.9609], ["Tb", 0.5317, 0.66, 0.9187], ["O", 0.8659, 0.519, 0.8422], ["O", 0.6407, 0.7373, 0.8796], ["Tb", 0.8129, 0.3156, 0.6758], ["O", 0.9285, 0.6986, 0.8955], ["Tb", 0.2528, 0.9571, 0.8045], ["Tb", 0.4516, 0.7871, 0.8412], ["Tb", 0.8782, 0.8323, 0.6882], ["O", 0.8726, 0.9024, 0.9219], ["O", 0.3787, 0.3698, 0.8033], ["O", 0.1073, 0.4644, 0.8455], ["O", 0.6695, 0.3481, 0.9563]]}, "structure_after_r2scan": {"lattice_angstrom": [[9.567, 5.524, 0.0], [-9.567, 5.524, 0.0], [0.0, 0.0, 45.6]], "sites_fractional": [["Ga", 0.9983, 0.4968, 0.6154], ["Ga", 0.1676, 0.8353, 0.6135], ["Ga", 0.9968, 0.9948, 0.6156], ["Ga", 0.1671, 0.3356, 0.6163], ["Ga", 0.3333, 0.6663, 0.6183], ["Ga", 0.3321, 0.1679, 0.6074], ["Ga", 0.495, 0.501, 0.6159], ["Ga", 0.6705, 0.8291, 0.616], ["Ga", 0.4993, 0.9989, 0.6131], ["Ga", 0.6631, 0.331, 0.614], ["Ga", 0.8294, 0.6605, 0.6173], ["Ga", 0.8375, 0.1611, 0.6151], ["N", 0.167, 0.6665, 0.6021], ["N", 0.3337, 0.0016, 0.5995], ["N", 0.1639, 0.1659, 0.6011], ["N", 0.3306, 0.5017, 0.6013], ["N", 0.5008, 0.8311, 0.602], ["N", 0.4985, 0.3349, 0.6003], ["N", 0.6654, 0.6616, 0.6011], ["N", 0.8332, 0.9956, 0.6003], ["N", 0.6682, 0.1646, 0.6015], ["N", 0.8321, 0.4972, 0.6011], ["N", 0.9978, 0.8281, 0.6016], ["N", 0.0007, 0.3322, 0.601], ["Ga", 0.1671, 0.6656, 0.559], ["Ga", 0.3334, 0.9989, 0.5567], ["Ga", 0.164, 0.1669, 0.5579], ["Ga", 0.3329, 0.5007, 0.5589], ["Ga", 0.5001, 0.8315, 0.5591], ["Ga", 0.5017, 0.3359, 0.5574], ["Ga", 0.667, 0.6663, 0.5589], ["Ga", 0.8327, 0.9991, 0.5583], ["Ga", 0.6678, 0.1666, 0.5585], ["Ga", 0.8341, 0.5009, 0.5587], ["Ga", 0.9985, 0.8319, 0.5588], ["Ga", 0.0002, 0.3335, 0.5586], ["N", 0.0, 0.5, 0.5443], ["N", 0.1667, 0.8333, 0.5443], ["N", 0.0, 0.0, 0.5443], ["N", 0.1667, 0.3333, 0.5443], ["N", 0.3333, 0.6667, 0.5443], ["N", 0.3333, 0.1667, 0.5443], ["N", 0.5, 0.5, 0.5443], ["N", 0.6667, 0.8333, 0.5443], ["N", 0.5, 0.0, 0.5443], ["N", 0.6667, 0.3333, 0.5443], ["N", 0.8333, 0.6667, 0.5443], ["N", 0.8333, 0.1667, 0.5443], ["Ga", 0.0, 0.5, 0.5014], ["Ga", 0.1667, 0.8333, 0.5014], ["Ga", 0.0, 0.0, 0.5014], ["Ga", 0.1667, 0.3333, 0.5014], ["Ga", 0.3333, 0.6667, 0.5014], ["Ga", 0.3333, 0.1667, 0.5014], ["Ga", 0.5, 0.5, 0.5014], ["Ga", 0.6667, 0.8333, 0.5014], ["Ga", 0.5, 0.0, 0.5014], ["Ga", 0.6667, 0.3333, 0.5014], ["Ga", 0.8333, 0.6667, 0.5014], ["Ga", 0.8333, 0.1667, 0.5014], ["N", 0.1667, 0.6667, 0.4873], ["N", 0.3333, 1.0, 0.4873], ["N", 0.1667, 0.1667, 0.4873], ["N", 0.3333, 0.5, 0.4873], ["N", 0.5, 0.8333, 0.4873], ["N", 0.5, 0.3333, 0.4873], ["N", 0.6667, 0.6667, 0.4873], ["N", 0.8333, 1.0, 0.4873], ["N", 0.6667, 0.1667, 0.4873], ["N", 0.8333, 0.5, 0.4873], ["N", 0.0, 0.8333, 0.4873], ["N", 1.0, 0.3333, 0.4873], ["Ga", 0.1667, 0.6667, 0.4444], ["Ga", 0.3333, 1.0, 0.4444], ["Ga", 0.1667, 0.1667, 0.4444], ["Ga", 0.3333, 0.5, 0.4444], ["Ga", 0.5, 0.8333, 0.4444], ["Ga", 0.5, 0.3333, 0.4444], ["Ga", 0.6667, 0.6667, 0.4444], ["Ga", 0.8333, 1.0, 0.4444], ["Ga", 0.6667, 0.1667, 0.4444], ["Ga", 0.8333, 0.5, 0.4444], ["Ga", 0.0, 0.8333, 0.4444], ["Ga", 1.0, 0.3333, 0.4444], ["N", 0.0, 0.5, 0.4304], ["N", 0.1667, 0.8333, 0.4304], ["N", 0.0, 0.0, 0.4304], ["N", 0.1667, 0.3333, 0.4304], ["N", 0.3333, 0.6667, 0.4304], ["N", 0.3333, 0.1667, 0.4304], ["N", 0.5, 0.5, 0.4304], ["N", 0.6667, 0.8333, 0.4304], ["N", 0.5, 0.0, 0.4304], ["N", 0.6667, 0.3333, 0.4304], ["N", 0.8333, 0.6667, 0.4304], ["N", 0.8333, 0.1667, 0.4304], ["Ga", 0.0, 0.5, 0.3875], ["Ga", 0.1667, 0.8333, 0.3875], ["Ga", 0.0, 0.0, 0.3875], ["Ga", 0.1667, 0.3333, 0.3875], ["Ga", 0.3333, 0.6667, 0.3875], ["Ga", 0.3333, 0.1667, 0.3875], ["Ga", 0.5, 0.5, 0.3875], ["Ga", 0.6667, 0.8333, 0.3875], ["Ga", 0.5, 0.0, 0.3875], ["Ga", 0.6667, 0.3333, 0.3875], ["Ga", 0.8333, 0.6667, 0.3875], ["Ga", 0.8333, 0.1667, 0.3875], ["N", 0.1667, 0.6667, 0.3734], ["N", 0.3333, 1.0, 0.3734], ["N", 0.1667, 0.1667, 0.3734], ["N", 0.3333, 0.5, 0.3734], ["N", 0.5, 0.8333, 0.3734], ["N", 0.5, 0.3333, 0.3734], ["N", 0.6667, 0.6667, 0.3734], ["N", 0.8333, 1.0, 0.3734], ["N", 0.6667, 0.1667, 0.3734], ["N", 0.8333, 0.5, 0.3734], ["N", 0.0, 0.8333, 0.3734], ["N", 1.0, 0.3333, 0.3734], ["H", 0.3333, 1.0, 0.3511], ["H", 0.1667, 0.1667, 0.3511], ["H", 0.3333, 0.5, 0.3511], ["H", 0.5, 0.8333, 0.3511], ["H", 0.6667, 0.6667, 0.3511], ["H", 0.6667, 0.1667, 0.3511], ["H", 0.8333, 0.5, 0.3511], ["H", 0.0, 0.8333, 0.3511], ["H", 1.0, 0.3333, 0.3511], ["Ga", 0.0051, 0.5101, 0.9978], ["Ga", 0.173, 0.8419, 0.9993], ["Ga", 0.9985, 0.9983, 0.0045], ["Ga", 0.1659, 0.3332, 0.0011], ["Ga", 0.3305, 0.6591, 0.9988], ["Ga", 0.3346, 0.1653, 0.0028], ["Ga", 0.494, 0.4975, 0.0006], ["Ga", 0.6596, 0.8311, 0.0017], ["Ga", 0.5078, 0.002, 0.0009], ["Ga", 0.6693, 0.3368, 0.9979], ["Ga", 0.8359, 0.6782, 0.0014], ["Ga", 0.8404, 0.1692, 0.9987], ["N", 0.1719, 0.6738, 0.013], ["N", 0.3416, 0.0024, 0.015], ["N", 0.1668, 0.1668, 0.0151], ["N", 0.3314, 0.4981, 0.0157], ["N", 0.4929, 0.8287, 0.0147], ["N", 0.5028, 0.335, 0.0136], ["N", 0.6625, 0.6651, 0.014], ["N", 0.8286, 0.998, 0.0149], ["N", 0.6739, 0.1736, 0.0133], ["N", 0.8343, 0.5065, 0.0122], ["N", 0.005, 0.8344, 0.0158], ["N", 0.0024, 0.3407, 0.0135], ["Ga", 0.1678, 0.6678, 0.056], ["Ga", 0.3344, 0.9993, 0.0572], ["Ga", 0.1671, 0.1676, 0.0577], ["Ga", 0.3331, 0.5003, 0.0575], ["Ga", 0.4978, 0.8322, 0.0571], ["Ga", 0.5014, 0.3341, 0.0567], ["Ga", 0.6658, 0.6662, 0.057], ["Ga", 0.8318, 0.0002, 0.0574], ["Ga", 0.6681, 0.1682, 0.0563], ["Ga", 0.8336, 0.5004, 0.0559], ["Ga", 0.0012, 0.8328, 0.0579], ["Ga", 0.0001, 0.3348, 0.0563], ["N", 0.0, 0.5, 0.071], ["N", 0.1667, 0.8333, 0.071], ["N", 0.0, 0.0, 0.071], ["N", 0.1667, 0.3333, 0.071], ["N", 0.3333, 0.6667, 0.071], ["N", 0.3333, 0.1667, 0.071], ["N", 0.5, 0.5, 0.071], ["N", 0.6667, 0.8333, 0.071], ["N", 0.5, 0.0, 0.071], ["N", 0.6667, 0.3333, 0.071], ["N", 0.8333, 0.6667, 0.071], ["N", 0.8333, 0.1667, 0.071], ["Ga", 0.0, 0.5, 0.1139], ["Ga", 0.1667, 0.8333, 0.1139], ["Ga", 0.0, 0.0, 0.1139], ["Ga", 0.1667, 0.3333, 0.1139], ["Ga", 0.3333, 0.6667, 0.1139], ["Ga", 0.3333, 0.1667, 0.1139], ["Ga", 0.5, 0.5, 0.1139], ["Ga", 0.6667, 0.8333, 0.1139], ["Ga", 0.5, 0.0, 0.1139], ["Ga", 0.6667, 0.3333, 0.1139], ["Ga", 0.8333, 0.6667, 0.1139], ["Ga", 0.8333, 0.1667, 0.1139], ["N", 0.1667, 0.6667, 0.1279], ["N", 0.3333, 1.0, 0.1279], ["N", 0.1667, 0.1667, 0.1279], ["N", 0.3333, 0.5, 0.1279], ["N", 0.5, 0.8333, 0.1279], ["N", 0.5, 0.3333, 0.1279], ["N", 0.6667, 0.6667, 0.1279], ["N", 0.8333, 1.0, 0.1279], ["N", 0.6667, 0.1667, 0.1279], ["N", 0.8333, 0.5, 0.1279], ["N", 0.0, 0.8333, 0.1279], ["N", 1.0, 0.3333, 0.1279], ["Ga", 0.1667, 0.6667, 0.1709], ["Ga", 0.3333, 1.0, 0.1709], ["Ga", 0.1667, 0.1667, 0.1709], ["Ga", 0.3333, 0.5, 0.1709], ["Ga", 0.5, 0.8333, 0.1709], ["Ga", 0.5, 0.3333, 0.1709], ["Ga", 0.6667, 0.6667, 0.1709], ["Ga", 0.8333, 1.0, 0.1709], ["Ga", 0.6667, 0.1667, 0.1709], ["Ga", 0.8333, 0.5, 0.1709], ["Ga", 0.0, 0.8333, 0.1709], ["Ga", 1.0, 0.3333, 0.1709], ["N", 0.0, 0.5, 0.1849], ["N", 0.1667, 0.8333, 0.1849], ["N", 0.0, 0.0, 0.1849], ["N", 0.1667, 0.3333, 0.1849], ["N", 0.3333, 0.6667, 0.1849], ["N", 0.3333, 0.1667, 0.1849], ["N", 0.5, 0.5, 0.1849], ["N", 0.6667, 0.8333, 0.1849], ["N", 0.5, 0.0, 0.1849], ["N", 0.6667, 0.3333, 0.1849], ["N", 0.8333, 0.6667, 0.1849], ["N", 0.8333, 0.1667, 0.1849], ["Ga", 0.0, 0.5, 0.2278], ["Ga", 0.1667, 0.8333, 0.2278], ["Ga", 0.0, 0.0, 0.2278], ["Ga", 0.1667, 0.3333, 0.2278], ["Ga", 0.3333, 0.6667, 0.2278], ["Ga", 0.3333, 0.1667, 0.2278], ["Ga", 0.5, 0.5, 0.2278], ["Ga", 0.6667, 0.8333, 0.2278], ["Ga", 0.5, 0.0, 0.2278], ["Ga", 0.6667, 0.3333, 0.2278], ["Ga", 0.8333, 0.6667, 0.2278], ["Ga", 0.8333, 0.1667, 0.2278], ["N", 0.1667, 0.6667, 0.2419], ["N", 0.3333, 1.0, 0.2419], ["N", 0.1667, 0.1667, 0.2419], ["N", 0.3333, 0.5, 0.2419], ["N", 0.5, 0.8333, 0.2419], ["N", 0.5, 0.3333, 0.2419], ["N", 0.6667, 0.6667, 0.2419], ["N", 0.8333, 1.0, 0.2419], ["N", 0.6667, 0.1667, 0.2419], ["N", 0.8333, 0.5, 0.2419], ["N", 0.0, 0.8333, 0.2419], ["N", 1.0, 0.3333, 0.2419], ["H", 0.3333, 1.0, 0.2642], ["H", 0.1667, 0.1667, 0.2642], ["H", 0.3333, 0.5, 0.2642], ["H", 0.5, 0.8333, 0.2642], ["H", 0.6667, 0.6667, 0.2642], ["H", 0.6667, 0.1667, 0.2642], ["H", 0.8333, 0.5, 0.2642], ["H", 0.0, 0.8333, 0.2642], ["H", 1.0, 0.3333, 0.2642], ["O", 0.4723, 0.4853, 0.6553], ["O", 0.2075, 0.8629, 0.6538], ["Tb", 0.0677, 0.6033, 0.8142], ["Tb", 0.8303, 0.5832, 0.7451], ["O", 0.2458, 0.789, 0.834], ["Tb", 0.1539, 0.5585, 0.922], ["O", 0.9844, 0.9806, 0.9647], ["O", 0.6351, 0.5155, 0.9105], ["B", 0.2348, 0.0233, 0.9483], ["O", 0.4879, 0.6969, 0.7145], ["O", 0.5158, 0.16, 0.9065], ["O", 0.9041, 0.4259, 0.9089], ["B", 0.3439, 0.8159, 0.8955], ["O", 0.313, 0.4588, 0.9188], ["B", 0.3374, 0.9141, 0.667], ["O", 0.6701, 0.1253, 0.8779], ["B", 0.062, 0.0716, 0.8512], ["O", 0.3748, 0.7111, 0.8929], ["Tb", 0.8964, 0.3408, 0.8641], ["O", 0.6991, 0.6636, 0.7192], ["Tb", 0.0319, 0.1624, 0.6838], ["O", 0.755, 0.404, 0.7128], ["O", 0.9112, 0.1897, 0.8996], ["O", 0.6442, 0.3223, 0.6538], ["O", 0.8176, 0.6462, 0.6575], ["O", 0.1959, 0.049, 0.9213], ["O", 0.0242, 0.7782, 0.8008], ["Tb", 0.8177, 0.0966, 0.8054], ["O", 0.6741, 0.9193, 0.8344], ["O", 0.5625, 0.0082, 0.9619], ["O", 0.3117, 0.5968, 0.959], ["O", 0.3328, 0.8799, 0.696], ["Tb", 0.1186, 0.6658, 0.6847], ["O", 0.578, 0.4671, 0.833], ["Tb", 0.016, 0.0778, 0.7533], ["B", 0.5335, 0.9879, 0.7889], ["Tb", 0.7459, 0.2029, 0.9276], ["O", 0.0201, 0.2464, 0.781], ["O", 0.4495, 0.4739, 0.9604], ["O", 0.7893, 0.9734, 0.7075], ["B", 0.7758, 0.0869, 0.7112], ["O", 0.1844, 0.8952, 0.9605], ["Tb", 0.1201, 0.8935, 0.8837], ["O", 0.5217, 0.6148, 0.7596], ["O", 0.6467, 0.0721, 0.771], ["O", 0.4648, 0.9818, 0.6533], ["Tb", 0.6086, 0.2077, 0.7392], ["Tb", 0.7107, 0.3911, 0.8071], ["O", 0.3327, 0.148, 0.9625], ["B", 0.3124, 0.4594, 0.9501], ["Tb", 0.6595, 0.7531, 0.7964], ["Tb", 0.3507, 0.7053, 0.7547], ["O", 0.1728, 0.333, 0.6562], ["O", 0.428, 0.9417, 0.8798], ["B", 0.89, 0.7375, 0.8077], ["B", 0.6012, 0.9213, 0.9483], ["O", 0.8291, 0.9359, 0.7771], ["O", 0.9086, 0.4727, 0.7738], ["Tb", 0.4813, 0.3143, 0.9296], ["Tb", 0.2207, 0.9586, 0.7283], ["O", 0.1862, 0.3357, 0.9606], ["B", 0.5517, 0.6175, 0.7287], ["Tb", 0.7449, 0.6179, 0.8661], ["O", 0.8746, 0.1713, 0.9595], ["Tb", 0.315, 0.4916, 0.6887], ["Tb", 0.0323, 0.1395, 0.9286], ["Tb", 0.3821, 0.3193, 0.7533], ["O", 0.474, 0.0476, 0.8048], ["O", 0.4106, 0.1679, 0.7251], ["O", 0.1851, 0.5694, 0.7178], ["Tb", 0.1778, 0.3671, 0.8152], ["O", 0.0031, 0.9913, 0.6548], ["O", 0.7895, 0.2597, 0.823], ["O", 0.6033, 0.3712, 0.7646], ["O", 0.8434, 0.7822, 0.8307], ["Tb", 0.5539, 0.8648, 0.6827], ["O", 0.9888, 0.489, 0.6559], ["B", 0.4659, 0.4694, 0.8209], ["O", 0.2676, 0.848, 0.7621], ["O", 0.8346, 0.7296, 0.9612], ["O", 0.0008, 0.7293, 0.7137], ["O", 0.2215, 0.7841, 0.9083], ["O", 0.3325, 0.674, 0.6589], ["O", 0.6832, 0.8222, 0.6555], ["O", 0.4947, 0.8447, 0.7911], ["O", 0.6262, 0.9381, 0.9192], ["O", 0.1961, 0.5362, 0.7834], ["O", 0.472, 0.4711, 0.7161], ["O", 0.6548, 0.0866, 0.7036], ["Tb", 0.8471, 0.5651, 0.932], ["O", 0.8548, 0.1598, 0.6549], ["Tb", 0.04, 0.4014, 0.7485], ["Tb", 0.6293, 0.4806, 0.6821], ["O", 0.8912, 0.2165, 0.7178], ["O", 0.1746, 0.302, 0.7245], ["O", 0.1614, 0.0391, 0.842], ["O", 0.4422, 0.5817, 0.8251], ["O", 0.0536, 0.0026, 0.7121], ["Tb", 0.7721, 0.9637, 0.8798], ["B", 0.538, 0.078, 0.8875], ["B", 0.8846, 0.8642, 0.9494], ["O", 0.0162, 0.1505, 0.8365], ["O", 0.2049, 0.0829, 0.768], ["O", 0.7841, 0.6402, 0.7893], ["O", 0.0207, 0.5572, 0.9589], ["O", 0.0056, 0.0193, 0.8787], ["O", 0.6142, 0.8157, 0.9619], ["Tb", 0.5376, 0.665, 0.9192], ["O", 0.8664, 0.5207, 0.8419], ["O", 0.6349, 0.7338, 0.878], ["Tb", 0.807, 0.307, 0.6759], ["O", 0.9331, 0.7082, 0.895], ["Tb", 0.246, 0.9604, 0.8041], ["Tb", 0.4417, 0.7791, 0.8422], ["Tb", 0.8702, 0.8267, 0.6879], ["O", 0.8472, 0.8935, 0.9238], ["O", 0.37, 0.3594, 0.8038], ["O", 0.1057, 0.4669, 0.8461], ["O", 0.6701, 0.3476, 0.9564]]}, "definitions": "The barrier for holes is the channel's valence edge less the insulator's, and that for electrons is the insulator's conduction edge less the channel's. By our own rule, the glass's valence edge passes over one filled level for every 20 anions, which in oxides usually puts it 0.2 to 0.7 eV under the highest, and with nitrogen can put it further. Its conduction edge passes over up to as many empty levels that are spread over fewer than ten atoms.", "run_times": ["r²SCAN and HSE06 on the channel's crystal in our DFT code (4 atoms): 11 s on 16 vCPUs (Intel Xeon).", "melt, quench and vibrations of the glass with PET-MAD, 6 runs (100 atoms): 920 to 1,463 s each on 4 vCPUs (AMD EPYC, Intel Xeon).", "r²SCAN relaxation of the glass in our DFT code, 6 runs (100 atoms): 214 to 857 s each on 16 vCPUs (Intel Xeon).", "levels of the glass in our DFT code, once with HSE06 and twice with dielectric-dependent PBE0, 6 runs (100 atoms): 254 to 576 s each on 16 vCPUs (Intel Xeon).", "melt and quench of the insulator on the channel with PET-MAD, 10 runs (287 atoms): 824 to 1,952 s each on 16 vCPUs (AMD EPYC, Intel Xeon).", "r²SCAN relaxation of the stack in our DFT code, 10 runs (377 atoms): 427 to 1,241 s each on 16 vCPUs (Intel Xeon)."]}